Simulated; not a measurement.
{"property": "energy of a planar fault", "host": "GaAs", "host_structure": "wurtzite", "fault": "inclusion of four cubically stacked layers on (0 0 0 1)", "series": ["The inclusion of four cubically stacked layers on (0 0 0 1) in wurtzite crystals", "Planar faults in wurtzite GaAs"], "definition": "The energy is the excess over the perfect crystal, for each unit of the fault's area. The energy is the whole inclusion's, with both its faces. A negative energy means that the faulted crystal lies below the perfect one.", "method": "r²SCAN, with plane waves and PAW, in a periodic cell of 36 atoms with no vacuum, and one fault in its 59 Å. The stacking defines the structure, so none was searched for. The atoms and the cell relaxed along the normal, keeping the threefold symmetry. The plane waves faded out smoothly about a cutoff of 390 eV, with Gaussian smearing of 0.01 eV, and energies are taken to zero width. It was relaxed on 7×7×1 (generalised) k-points, and its energy is on 12×12×1. The DFT code's search for lower electronic states ran on each final structure, and included magnetic ones. HSE06, PBEsol and LDA repeated it as single points on r²SCAN's structures, at 300, 300 and 300 eV. The structures were scaled by 0.998 for PBEsol and 0.989 for LDA, which brings the pure host to that functional's own volume. HSE06 took the coarser mesh, and its energies add r²SCAN's change from that to the finer one. TASK gave band edges alone. There is no spin–orbit coupling, and no vibration or temperature. Neighbours are listed out to 2.99 Å, or to 1.22 times the nearest one's distance if that is more.", "known_errors": "Against measured intrinsic, I2 and single Shockley faults in 20 semiconductors, the median error was 10% (6 mJ/m²) in r²SCAN, 11% in HSE06, 18% in PBEsol and 29% in LDA. r²SCAN missed by a factor of 1.7 to 4.6 in ZnO, where it was low, and in GaN, InN, BeO, ZnS and ZnSe, where it was high. Other stackings' energies weren't checked. Cells half as long again moved 14 faults' energies by 1.2 mJ/m² (0.5%) on average, and at most by 9 (2.5%).", "fault_energy_mJ_per_m2": {"r2SCAN": -109, "HSE06": -93.9, "PBEsol": -102, "LDA": -109}, "agreement": "The methods agree on the sign. They span 15.1, or 15% of their mean size.", "band_edges": {"about": "These are one-electron levels of the repeated cell, with no exciton. Each shift is from the perfect crystal's edge, aligned by the atoms' potentials midway between faults, and a narrowing over the gap means that the bands overlap. r²SCAN looked for the edges at the crystal's valleys and along lines of the plane's zone, and the other functionals took its best k-points, which are in the cell's first two reciprocal vectors. A share is a level's within 11 Å of a fault's middle, where 39% of the atoms lie. A level that the fault binds weakly or repels depends on the faults' spacing, and on the field that their steps of potential leave between them. A shift away from the gap comes from the repetition, and a lone fault has none. Against 12 measured falls of an exciton's energy at stacking faults, HSE06's narrowing had a median error of 23% (0.03 eV). It was within 15% for six of seven faults in 4H-SiC and 78% too large for the (4,1) fault, and 31 to 52% too small in GaN, ZnO and GaAs. Other boundaries' levels weren't checked. Cells half as long again moved five narrowings by 0.02 eV (14%) on average, and more than doubled 3C-SiC's, which is polar.", "HSE06": {"perfect_gap_eV": 1.354, "narrowing_eV": 0.007, "last_filled_level": {"shift_eV": -0.012, "share_near_a_fault": 0.13, "k_in_the_plane": [0.0, 0.0]}, "first_empty_level": {"shift_eV": -0.019, "share_near_a_fault": 0.44, "k_in_the_plane": [0.0, 0.0]}}, "r2SCAN": {"perfect_gap_eV": 0.964, "narrowing_eV": 0.008, "last_filled_level": {"shift_eV": -0.011, "share_near_a_fault": 0.14, "k_in_the_plane": [0.0, 0.0]}, "first_empty_level": {"shift_eV": -0.019, "share_near_a_fault": 0.44, "k_in_the_plane": [0.0, 0.0]}}, "TASK": {"perfect_gap_eV": 1.676, "narrowing_eV": 0.006, "last_filled_level": {"shift_eV": -0.011, "share_near_a_fault": 0.15, "k_in_the_plane": [0.0, 0.0]}, "first_empty_level": {"shift_eV": -0.016, "share_near_a_fault": 0.45, "k_in_the_plane": [0.0, 0.0]}}, "agreement_on_the_narrowing": "Every method is within 0.01 of zero."}, "rise_in_an_electron's_potential_energy_across_the_fault_towards_the_cation_face_eV": {"r2SCAN": 0.0, "HSE06": -0.01, "PBEsol": 0.004, "LDA": 0.012}, "at_the_fault_r2SCAN": {"energy_for_each_cell_of_the_plane_meV": -93.9, "area_of_that_cell_ang2": 13.82, "on_the_coarser_mesh_mJ_per_m2": -108, "expansion_along_the_normal_ang": -0.073, "before_relaxing_mJ_per_m2": -105, "layers_by_cubic_or_hexagonal_stacking": "hhhhhhhcccchhhhhhh", "nearest_inequivalent_atoms": [{"element": "As", "height_ang": -3.69, "stacking": "cubic", "neighbours_ang": "4 Ga at 2.450", "bader_charge_e": -0.77}, {"element": "Ga", "height_ang": -2.87, "stacking": "cubic", "neighbours_ang": "3 As at 2.449, 1 As at 2.454", "bader_charge_e": 0.77}, {"element": "As", "height_ang": -0.41, "stacking": "cubic", "neighbours_ang": "3 Ga at 2.449, 1 Ga at 2.454", "bader_charge_e": -0.77}, {"element": "Ga", "height_ang": 0.41, "stacking": "cubic", "neighbours_ang": "3 As at 2.449, 1 As at 2.454", "bader_charge_e": 0.77}, {"element": "As", "height_ang": 2.86, "stacking": "cubic", "neighbours_ang": "3 Ga at 2.449, 1 Ga at 2.454", "bader_charge_e": -0.77}, {"element": "Ga", "height_ang": 3.69, "stacking": "cubic", "neighbours_ang": "4 As at 2.450", "bader_charge_e": 0.77}]}, "perfect_crystal_r2SCAN": {"space_group": "P6_3mc (186)", "unstrained_cell_to_which_the_indices_refer": {"a_ang": 3.994, "b_ang": 3.994, "c_ang": 6.589, "alpha": 90.0, "beta": 90.0, "gamma": 120.0}, "bulk_modulus_at_fixed_shape_and_sites_GPa": 72, "unstrained_gap_eV": 0.96, "atoms": [{"element": "As", "neighbours_ang": "3 Ga at 2.451, 1 Ga at 2.463", "bader_charge_e": -0.78}, {"element": "Ga", "neighbours_ang": "3 As at 2.451, 1 As at 2.463", "bader_charge_e": 0.78}]}, "structure_r2SCAN": {"space_group": "R3m (160)", "cell_ang": [[3.994, 0.0, 0.0], [1.997, 3.459, 0.0], [-1.997, 1.153, 59.227]], "atoms_ang": ["Ga 0.000 0.000 0.037", "As 1.997 3.459 2.500", "Ga 1.997 1.153 3.331", "As 1.997 1.153 5.795", "Ga 1.997 3.459 6.626", "As 1.997 3.459 9.089", "Ga 1.997 1.153 9.920", "As 1.997 1.153 12.383", "Ga 1.997 3.459 13.214", "As 1.997 3.459 15.678", "Ga 1.997 1.153 16.509", "As 1.997 1.153 18.972", "Ga 1.997 3.459 19.803", "As 1.997 3.459 22.268", "Ga 1.997 1.153 23.093", "As 1.997 1.153 25.545", "Ga 3.994 2.306 26.368", "As 3.994 2.306 28.822", "Ga 1.997 3.459 29.645", "As 1.997 3.459 32.098", "Ga 1.997 1.153 32.921", "As 1.997 1.153 35.374", "Ga 0.000 2.306 36.202", "As 0.000 2.306 38.667", "Ga 1.997 1.153 39.498", "As 1.997 1.153 41.961", "Ga 0.000 2.306 42.792", "As 0.000 2.306 45.255", "Ga 1.997 1.153 46.086", "As 1.997 1.153 48.550", "Ga 0.000 2.306 49.381", "As 0.000 2.306 51.844", "Ga 1.997 1.153 52.675", "As 1.997 1.153 55.139", "Ga 0.000 2.306 55.970", "As 0.000 2.306 58.433"]}, "run_times": ["r²SCAN relaxation of the perfect crystal, in the DFT code (4 atoms): 16 s on 8 vCPUs (AMD EPYC).", "r²SCAN relaxation of a fault, with single points of it and of the perfect crystal, in the DFT code (36 atoms): 294 s on 16 vCPUs (AMD EPYC).", "HSE06 single points on r²SCAN's structures, in the DFT code (36 atoms): 1,287 s on 16 vCPUs (AMD EPYC 9755).", "PBEsol search for the perfect crystal's volume, in the DFT code (4 atoms): 12 s on 8 vCPUs (Intel Xeon).", "PBEsol single points on r²SCAN's structures, in the DFT code (36 atoms): 427 s on 16 vCPUs (Intel Xeon).", "LDA search for the perfect crystal's volume, in the DFT code (4 atoms): 10 s on 8 vCPUs (Intel Xeon).", "LDA single points on r²SCAN's structures, in the DFT code (36 atoms): 250 s on 16 vCPUs (AMD EPYC).", "TASK single points on r²SCAN's structures, in the DFT code (36 atoms): 618 s on 16 vCPUs (Intel Xeon)."]}